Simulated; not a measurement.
{"material": "amorphous SiO₂/largely crystalline HfO₂ with an oxide layer of 50% V and 50% Y", "family": "dipole layers between amorphous silica and largely crystalline hafnia", "design": {"dopant": "V", "codopant": "Y", "share": 50}, "added_cations_1e14_per_cm2": {"V": 3.63, "Y": 3.63}, "method": "Learned potentials made this structure. NEP89 quenched the two films, and PET-MAD relaxed them, and then, with every mass set to 25 u, melted the middle of the stack at 5000 K, held it at 3200 K for 4.5 ps, cooled it to 1400 K in 9 ps and then to 100 K, and relaxed it. r²SCAN at 500 eV (PAW, Γ point, dipole correction) then relaxed it for up to 12 steps, towards 0.12 eV/Å. Atoms tagged 0 stayed where the potentials put them, and those tagged 2 moved as one body. The undoped stacks' and crystalline oxides' values were calculated beforehand in the DFT code, with the same PAW files. A threshold shift is the vacuum step of a blank, which is the same stack with a layer of HfO₂, less this stack's.", "check_against_measurements": "This method missed its check: for six elements, differences between mean shifts were 0.32 V off, where 0.25 was allowed and predicting no change gives 0.44. That supports a large change's direction, and not its size. The other quantities are unchecked. No measured shift was compared for V. Measured with Y alone, in other stacks: −0.14 V for 0.1 nm of its oxide, and −0.22 V for 0.7 nm (Zheng et al., IEEE Transactions on Electron Devices, 2022).", "limits": "There is no silicon channel, gate metal or fixed charge, and the layer was put at the interface by hand. The potentials have no explicit long-range electrostatics. PET-MAD's energies favour large dipoles more than r²SCAN's do, so it probably exaggerates differences between layers. The slab's free faces can set its gap. The melt's height is fixed by an assumed volume for each oxide, which the added thickness mostly repeats.", "note": "This is one small glass. Its step scatters from glass to glass by 0.6 to 1.2 V, depending on the layer, so only the mean of many is a prediction. A state's shares are as the DFT code divides it among the atoms, and another division would give other shares.", "zero_of_the_shifts": "The blank only adds HfO₂ to HfO₂, which should shift nothing, yet its vacuum step lies 0.26 ± 0.05 V from that of the stack with no layer, for an unknown cause. So the zero of these shifts is unsure by about that much, and those from the blank were mostly more negative than the measured ones. This layer's mean shift is negative from the blank and positive from the stack with no layer, so the calculation doesn't show which way it moves a threshold.", "threshold_shift_of_all_cells_V": {"mean": -0.261, "standard_error": 0.068, "cells": 127, "mean_from_the_stack_with_no_layer": 0.007}, "r2SCAN": {"vacuum_step_hafnia_less_silica_eV": -1.687, "slab_gap_eV": 2.125, "highest_filled_state_shares": {"Si": 0.04, "O": 0.96, "Hf": 0.0, "Y": 0.0, "V": 0.0}, "lowest_empty_state_shares": {"Si": 0.01, "O": 0.25, "Hf": 0.01, "Y": 0.0, "V": 0.73}, "threshold_shift_V": 0.314, "largest_force_left_eV_per_angstrom": 0.112, "dopants": {"V": {"effective_coordination_number": 3.96, "oxygen_bond_angstrom": 1.72, "share_of_its_oxygens_on_Si": 0.19, "share_of_its_oxygens_on_Hf": 0.31}, "Y": {"effective_coordination_number": 4.69, "oxygen_bond_angstrom": 2.245, "share_of_its_oxygens_on_Si": 0.3, "share_of_its_oxygens_on_Hf": 0.35}}, "Si_O_Si_bridges": 46, "oxygens_on_one_Si": 5, "O_O_bonds": 0}, "structure_from_the_learned_potentials": {"cell_angstrom": [10.5, 10.5, 30.0], "elements": "Si Si Si O Si O Si O O O O Si Si Si Si O O Si O Si Si O O Si O Si O O Si O O Si O Si O Si Si O Si Si Si O O O O O O O O Si O O O O Si O O O O O O O O O O O O O O O O O O Hf Hf O O O O O O O O O Hf O O O O O O O O Hf O O O Hf O Hf O O Hf O Hf Hf Hf O O O Hf O O Hf Hf O O Hf O O Hf Hf O O O Hf Hf O O Hf Hf O Hf O O O O Hf Hf O O Hf O O O O O O Y O V O V Y O O O V O V O O O Y O O O Y", "tags": "101111000111011101011101101001101000010001110000010101001001000001010111211112112111222122212111221211221122222222112222112121111211212112121221111111111111111111111111", "positions_angstrom": [[3.105, 6.513, 11.721], [4.583, 10.281, 6.392], [5.6, 7.728, 11.306], [0.796, 0.854, 11.441], [8.586, 8.254, 12.054], [8.303, 4.052, 10.347], [7.96, 3.932, 8.778], [3.571, 0.845, 5.635], [2.392, 4.998, 7.897], [1.929, 2.535, 12.717], [5.87, 7.058, 9.88], [8.694, 6.165, 14.031], [2.43, 1.911, 6.151], [2.495, 1.159, 11.611], [4.382, 3.038, 10.734], [2.811, 0.714, 10.029], [4.439, 0.126, 7.995], [1.753, 3.889, 11.81], [9.932, 1.533, 7.651], [9.058, 3.926, 11.751], [10.152, 10.432, 10.835], [4.636, 9.033, 11.451], [4.771, 2.489, 9.173], [3.571, 9.141, 12.703], [5.416, 4.016, 11.447], [3.667, 1.329, 8.797], [3.076, 6.481, 10.092], [2.744, 3.464, 5.723], [8.448, 7.494, 6.949], [6.972, 8.108, 12.035], [2.685, 10.492, 12.795], [3.612, 7.319, 6.68], [2.299, 5.299, 12.419], [7.721, 10.218, 6.211], [0.664, 5.128, 6.031], [2.115, 6.365, 8.728], [6.062, 6.389, 8.418], [8.558, 2.54, 12.446], [2.249, 4.91, 6.272], [8.604, 1.15, 8.504], [9.87, 1.815, 6.047], [2.78, 3.625, 10.558], [0.274, 9.187, 9.96], [9.126, 7.348, 10.814], [9.361, 3.34, 5.71], [0.924, 1.578, 5.582], [7.606, 2.42, 8.32], [9.434, 7.773, 8.227], [8.337, 8.736, 5.909], [10.157, 7.721, 9.627], [4.711, 6.505, 7.558], [4.081, 1.805, 11.75], [7.852, 10.403, 7.824], [9.19, 9.74, 11.965], [9.651, 4.77, 6.453], [9.295, 4.494, 8.026], [0.686, 6.494, 9.456], [6.132, 10.405, 5.866], [3.072, 6.178, 5.623], [8.424, 5.085, 12.776], [4.128, 8.732, 6.093], [7.008, 7.414, 7.643], [8.808, 6.131, 6.119], [6.715, 4.896, 8.408], [2.352, 7.602, 7.689], [9.059, 7.618, 13.44], [8.712, 0.802, 5.468], [2.559, 7.884, 12.417], [2.51, 1.845, 7.779], [9.088, 0.828, 9.988], [4.745, 6.558, 12.158], [0.158, 4.073, 11.545], [8.642, 1.614, 24.459], [1.084, 6.731, 20.348], [6.517, 10.306, 20.649], [5.362, 10.446, 18.989], [10.483, 3.337, 18.976], [8.612, 3.364, 22.505], [10.032, 5.803, 14.856], [7.804, 8.784, 16.572], [0.958, 8.6, 24.532], [5.071, 8.603, 20.857], [5.054, 4.91, 20.733], [10.274, 5.146, 20.883], [4.767, 5.102, 22.989], [8.646, 8.606, 24.468], [8.61, 10.353, 22.513], [4.163, 4.956, 17.257], [5.887, 3.355, 22.692], [3.397, 1.606, 24.471], [8.615, 6.864, 22.503], [0.309, 6.198, 18.617], [0.642, 6.858, 22.703], [1.338, 3.357, 20.489], [4.069, 4.858, 14.602], [8.987, 5.462, 17.051], [3.398, 8.597, 24.459], [7.356, 6.855, 24.085], [5.067, 1.668, 20.936], [10.022, 5.11, 22.99], [5.404, 2.78, 18.639], [2.824, 7.174, 19.294], [7.351, 3.36, 24.085], [3.363, 6.835, 22.511], [6.755, 6.952, 20.455], [1.059, 10.421, 20.339], [10.022, 8.605, 23.002], [3.357, 10.359, 22.514], [3.358, 3.346, 22.505], [3.396, 5.093, 24.465], [10.023, 1.607, 22.997], [0.956, 1.608, 24.527], [0.953, 5.108, 24.523], [7.354, 10.357, 24.093], [4.205, 8.663, 18.95], [2.898, 3.353, 19.088], [0.635, 3.357, 22.706], [2.107, 10.353, 24.102], [6.207, 8.603, 24.517], [0.636, 10.355, 22.719], [6.487, 3.309, 20.299], [3.786, 5.282, 19.247], [6.202, 5.106, 24.514], [8.009, 6.795, 18.897], [8.643, 5.114, 24.456], [9.078, 5.078, 19.127], [3.863, 1.522, 19.359], [5.222, 0.701, 16.024], [0.433, 8.588, 20.857], [2.106, 6.849, 24.096], [9.437, 9.827, 16.85], [2.76, 10.128, 19.173], [4.766, 1.607, 22.995], [7.622, 8.759, 20.493], [6.204, 1.612, 24.518], [7.93, 0.891, 14.773], [5.422, 6.878, 18.864], [4.774, 8.601, 22.992], [9.193, 1.778, 19.119], [5.882, 10.356, 22.708], [7.549, 5.035, 20.599], [2.106, 3.353, 24.094], [5.888, 6.852, 22.694], [2.288, 5.139, 20.678], [2.54, 2.989, 15.907], [7.241, 6.175, 14.766], [2.734, 10.442, 15.835], [10.398, 7.861, 16.638], [1.344, 1.438, 14.714], [4.394, 9.07, 14.111], [8.402, 2.338, 14.228], [4.572, 8.613, 16.935], [4.257, 9.852, 15.718], [6.646, 2.13, 16.803], [7.599, 1.509, 20.369], [0.004, 0.002, 15.454], [10.374, 0.048, 18.713], [3.084, 4.578, 15.956], [9.935, 2.679, 14.835], [0.003, 6.216, 16.553], [10.316, 1.554, 20.879], [2.282, 1.562, 20.679], [8.331, 0.984, 17.489], [5.908, 4.755, 13.42], [7.057, 3.342, 14.898], [7.889, 3.406, 18.66], [1.695, 5.627, 16.29], [6.974, 6.984, 16.944]]}, "structure_after_r2SCAN": {"cell_angstrom": [10.5, 10.5, 30.0], "elements": "Si Si Si O Si O Si O O O O Si Si Si Si O O Si O Si Si O O Si O Si O O Si O O Si O Si O Si Si O Si Si Si O O O O O O O O Si O O O O Si O O O O O O O O O O O O O O O O O O Hf Hf O O O O O O O O O Hf O O O O O O O O Hf O O O Hf O Hf O O Hf O Hf Hf Hf O O O Hf O O Hf Hf O O Hf O O Hf Hf O O O Hf Hf O O Hf Hf O Hf O O O O Hf Hf O O Hf O O O O O O Y O V O V Y O O O V O V O O O Y O O O Y", "tags": "101111000111011101011101101001101000010001110000010101001001000001010111211112112111222122212111221211221122222222112222112121111211212112121221111111111111111111111111", "positions_angstrom": [[3.116, 6.432, 11.704], [4.583, 10.281, 6.392], [5.629, 7.615, 11.33], [0.836, 0.672, 11.58], [8.591, 8.161, 12.068], [8.345, 3.982, 10.327], [7.96, 3.932, 8.778], [3.571, 0.845, 5.635], [2.392, 4.998, 7.897], [2.005, 2.442, 12.665], [5.916, 6.999, 9.897], [8.846, 5.987, 13.935], [2.43, 1.911, 6.151], [2.56, 1.106, 11.623], [4.461, 2.987, 10.736], [2.79, 0.722, 10.028], [4.439, 0.126, 7.995], [1.834, 3.816, 11.793], [9.932, 1.533, 7.651], [9.173, 3.799, 11.666], [10.151, 10.371, 10.865], [4.682, 8.942, 11.394], [4.771, 2.489, 9.173], [3.627, 9.02, 12.641], [5.568, 3.914, 11.392], [3.667, 1.329, 8.797], [3.087, 6.434, 10.08], [2.744, 3.464, 5.723], [8.448, 7.494, 6.949], [6.982, 7.966, 12.109], [2.827, 10.418, 12.803], [3.612, 7.319, 6.68], [2.294, 5.243, 12.43], [7.721, 10.218, 6.211], [0.664, 5.128, 6.031], [2.115, 6.365, 8.728], [6.062, 6.389, 8.418], [8.692, 2.408, 12.365], [2.249, 4.91, 6.272], [8.604, 1.15, 8.504], [9.87, 1.815, 6.047], [2.9, 3.625, 10.577], [0.273, 9.14, 9.982], [9.111, 7.292, 10.8], [9.361, 3.34, 5.71], [0.924, 1.578, 5.582], [7.606, 2.42, 8.32], [9.434, 7.773, 8.227], [8.337, 8.736, 5.909], [10.147, 7.688, 9.627], [4.711, 6.505, 7.558], [4.167, 1.733, 11.728], [7.852, 10.403, 7.824], [9.136, 9.671, 11.954], [9.651, 4.77, 6.453], [9.295, 4.494, 8.026], [0.689, 6.475, 9.457], [6.132, 10.405, 5.866], [3.072, 6.178, 5.623], [8.56, 4.954, 12.674], [4.128, 8.732, 6.093], [7.008, 7.414, 7.643], [8.808, 6.131, 6.119], [6.715, 4.896, 8.408], [2.352, 7.602, 7.689], [9.134, 7.487, 13.421], [8.712, 0.802, 5.468], [2.562, 7.822, 12.361], [2.51, 1.845, 7.779], [9.151, 0.811, 9.978], [4.745, 6.453, 12.145], [0.258, 3.944, 11.427], [8.861, 0.83, 24.255], [1.319, 5.965, 20.176], [6.733, 9.534, 20.456], [5.577, 9.666, 18.818], [10.723, 2.581, 18.766], [8.831, 2.581, 22.301], [10.19, 5.557, 14.702], [8.057, 8.181, 16.446], [1.177, 7.816, 24.329], [5.283, 7.832, 20.676], [5.293, 4.164, 20.556], [10.501, 4.378, 20.679], [4.986, 4.318, 22.785], [8.865, 7.822, 24.265], [8.828, 9.569, 22.309], [4.355, 4.27, 17.074], [6.106, 2.571, 22.489], [3.616, 0.822, 24.267], [8.834, 6.08, 22.3], [0.556, 5.449, 18.433], [0.861, 6.074, 22.5], [1.568, 2.586, 20.285], [4.224, 4.352, 14.404], [9.25, 4.804, 16.85], [3.617, 7.813, 24.255], [7.575, 6.071, 23.881], [5.285, 0.895, 20.736], [10.241, 4.326, 22.786], [5.639, 2.058, 18.483], [3.046, 6.4, 19.128], [7.57, 2.576, 23.881], [3.582, 6.052, 22.307], [6.97, 6.166, 20.291], [1.289, 9.656, 20.151], [10.241, 7.821, 22.798], [3.576, 9.575, 22.31], [3.577, 2.562, 22.301], [3.615, 4.309, 24.261], [10.242, 0.824, 22.793], [1.174, 0.824, 24.324], [1.172, 4.324, 24.319], [7.573, 9.573, 23.889], [4.406, 7.894, 18.774], [3.125, 2.597, 18.894], [0.854, 2.574, 22.503], [2.326, 9.569, 23.899], [6.426, 7.819, 24.313], [0.855, 9.571, 22.515], [6.725, 2.544, 20.132], [4.008, 4.515, 19.081], [6.42, 4.322, 24.31], [8.234, 6.047, 18.743], [8.862, 4.33, 24.252], [9.314, 4.339, 18.909], [4.098, 0.756, 19.144], [5.388, 0.141, 16.051], [0.652, 7.822, 20.66], [2.325, 6.066, 23.892], [9.71, 9.178, 16.675], [2.974, 9.339, 19.01], [4.985, 0.823, 22.791], [7.828, 7.979, 20.329], [6.423, 0.829, 24.314], [8.026, 0.595, 14.577], [5.64, 6.133, 18.684], [4.993, 7.817, 22.788], [9.422, 1.042, 18.934], [6.1, 9.572, 22.505], [7.792, 4.263, 20.413], [2.325, 2.57, 23.89], [6.107, 6.068, 22.49], [2.517, 4.362, 20.497], [2.76, 2.404, 15.692], [7.4, 5.874, 14.677], [2.867, 9.946, 15.884], [10.733, 7.301, 16.65], [1.442, 0.934, 14.566], [4.478, 8.799, 14.01], [8.576, 2.056, 14.12], [4.739, 7.969, 16.757], [4.379, 9.345, 15.689], [6.927, 1.556, 16.625], [7.824, 0.736, 20.175], [0.139, -0.541, 15.225], [10.62, -0.662, 18.52], [3.28, 3.986, 15.761], [10.111, 2.27, 14.772], [0.235, 5.654, 16.424], [10.555, 0.796, 20.685], [2.522, 0.796, 20.462], [8.57, 0.31, 17.287], [6.108, 4.472, 13.362], [7.273, 3.038, 14.861], [8.124, 2.67, 18.47], [1.874, 5.012, 16.07], [7.171, 6.424, 16.842]]}, "run_times": ["melt and quench of 2 cells with the learned potential PET-MAD, 64 runs (168 atoms): 2,280 to 5,525 s each on 4 vCPUs (AMD EPYC, Intel Xeon).", "r²SCAN relaxation, 128 runs (168 atoms): 89 to 735 s each on 16 vCPUs (AMD EPYC, Intel Xeon).", "HSE06 single point, 4 runs (168 atoms): 454 to 712 s each on 16 vCPUs (AMD EPYC)."]}